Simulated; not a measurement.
{"formula": "AlGeS", "space_group": "R-3m", "property": "Seebeck coefficient against doping and temperature", "of": {"carriers": "electrons"}, "method": {"name": "Boltzmann equation at a constant relaxation time, on r²SCAN's bands with spin–orbit coupling and without rVV10", "program": "The DFT code and BoltzTraP2 26.3.1", "known_error": "In our tests on 18 doped crystals with gaps under 1 eV in r²SCAN, it missed 76 measured coefficients by 24 μV/K in the median, and nine in ten by under 100. Our checks add no k-points between the lines that a note describes, so a value can occasionally be off by several times what they show, above all where many bands cross near an edge, as in a supercell."}, "notes": ["The undoped values hang on the gap, and the coefficient above all on the assumption that electrons and holes have the same relaxation time. At 300 K they hold only for a perfect crystal, since a real one's defects can outnumber so few carriers.", "Each mass is that of one parabolic band with as many electrons and the same conductivity or Seebeck coefficient. Those are of the electrons alone, and count the undoped crystal's own among them.", "The values without an axis are for grains of all orientations side by side.", "While one sign of carrier conducts, the coefficient depends on how the relaxation time changes with energy, and not on its length. The second set of values has scattering in proportion to the density of states, which in doped crystals missed measurements by more, nearly always falling short, and sometimes had the wrong sign.", "Doping only moves the Fermi level in the static crystal's bands, which is crude at 10²¹ per cm³. Phonon drag and polarons are left out, and whether the crystal can be so doped or so heated isn't calculated."], "caution": "Some of these results are doubtful; see the notes after them.", "structure": {"cell": {"a": 3.754, "c": 32.632}, "sites": [["Al", "6c", 0, 0, 0.2442], ["Ge", "6c", 0, 0, 0.3188], ["S", "6c", 0, 0, 0.1177]], "relaxed_in": "r²SCAN+rVV10", "starting_structure": "a calculated one from the Alexandria database"}, "values": {"net_doping_per_cm3": [1e+18, 1e+19, 1e+20, 1e+21], "seebeck_coefficient_microvolt_per_K": {"300 K": [-564, -366, -176, -50], "600 K": [-329, -443, -255, -98], "900 K": [-19, -280, -306, -138]}, "seebeck_coefficient_with_scattering_by_density_of_states_microvolt_per_K": {"300 K": [-531, -335, -148, -23], "600 K": [140, -379, -214, -54], "900 K": [248, 73, -240, -86]}, "seebeck_coefficient_by_axis_microvolt_per_K": {"a": {"300 K": [-566, -368, -177, -53], "600 K": [-277, -446, -259, -103], "900 K": [27, -250, -311, -143]}, "c": {"300 K": [-556, -359, -170, -33], "600 K": [-613, -433, -238, -73], "900 K": [-526, -461, -282, -106]}}, "conductivity_over_relaxation_time_1e18_per_ohm_m_s": {"300 K": [0.05, 0.5, 4.9, 44], "600 K": [0.078, 0.48, 4.7, 43], "900 K": [0.58, 0.71, 4.5, 42]}, "conductivity_over_relaxation_time_by_axis_1e18_per_ohm_m_s": {"a": {"300 K": [0.059, 0.59, 5.8, 55], "600 K": [0.1, 0.57, 5.7, 54], "900 K": [0.8, 0.91, 5.6, 54]}, "c": {"300 K": [0.033, 0.33, 3.2, 22], "600 K": [0.036, 0.29, 2.8, 21], "900 K": [0.14, 0.31, 2.4, 19]}}, "undoped_seebeck_coefficient_microvolt_per_K": {"300 K": 266, "600 K": 66, "900 K": 18}, "undoped_seebeck_coefficient_with_scattering_by_density_of_states_microvolt_per_K": {"300 K": 760, "600 K": 376, "900 K": 258}, "undoped_seebeck_coefficient_by_axis_microvolt_per_K": {"a": {"300 K": 376, "600 K": 128, "900 K": 63}, "c": {"300 K": -1118, "600 K": -682, "900 K": -534}}, "undoped_conductivity_over_relaxation_time_1e18_per_ohm_m_s": {"300 K": 0.00022, "600 K": 0.069, "900 K": 0.59}, "undoped_conductivity_over_relaxation_time_by_axis_1e18_per_ohm_m_s": {"a": {"300 K": 0.00031, "600 K": 0.096, "900 K": 0.81}, "c": {"300 K": 4.9e-05, "600 K": 0.016, "900 K": 0.13}}, "undoped_carriers_of_each_sign_per_cm3": {"300 K": 1500000000000000.0, "600 K": 5.5e+17, "900 K": 5.2e+18}, "fermi_level_above_the_conduction_band_bottom_eV": {"300 K": [-0.11, -0.05, 0.03, 0.2], "600 K": [-0.26, -0.15, -0.02, 0.19], "900 K": [-0.31, -0.25, -0.08, 0.17]}, "conductivity_mass_in_electron_masses": {"300 K": [0.56, 0.56, 0.57, 0.64], "600 K": [0.59, 0.59, 0.6, 0.65], "900 K": [0.62, 0.62, 0.63, 0.67]}, "seebeck_mass_in_electron_masses": {"300 K": [1.7, 1.7, 1.7, 1.7], "600 K": [1.7, 1.7, 1.6, 1.8], "900 K": [1.7, 1.7, 1.7, 1.8]}, "highest_power_factor_over_relaxation_time_1e10_W_per_m_K2_s": {"300 K": 16, "600 K": 42, "900 K": 80}, "doping_at_that_power_factor_per_cm3": {"300 K": 1e+20, "600 K": 1e+21, "900 K": 1e+21}, "seebeck_coefficient_at_that_power_factor_microvolt_per_K": {"300 K": -150, "600 K": -98, "900 K": -138}, "with_a_coefficient_of_at_least_100_microvolt_per_K": {"highest_power_factor_over_relaxation_time_1e10_W_per_m_K2_s": {"600 K": 42}, "doping_at_that_power_factor_per_cm3": {"600 K": 9e+20}, "seebeck_coefficient_at_that_power_factor_microvolt_per_K": {"600 K": -102}}, "gap_of_these_bands_eV": 0.52}, "ground_state": {"method": "r²SCAN+rVV10", "program": "dft", "energy_above_hull_meV_per_atom": 66, "magnetic_order": "none"}, "notes_on_the_results": {"notes": ["The undoped crystal's own electrons and holes change the coefficient by 10 μV/K or more up to 10¹⁸ per cm³ at 600 K and up to 10¹⁹ at 900 K, and the second set's often at heavier doping and lower temperature too. Those values hang on the gap, and on giving electrons and holes the same relaxation time. r²SCAN usually makes a gap too narrow. HSE06 gives these bands a gap of 0.78 eV.", "The bands have a gap of 0.52 eV, against a gap of 0.61 eV without spin–orbit coupling.", "Within 0.3 eV of their bottom, the conduction bands have minima at a point near k = (0, 0.47, 1.5) (6 valleys), at the zone-boundary point k = (0, 0.5, 1) (3 valleys, 0.20 eV higher) and at the zone-boundary point k = (0, 0, 1.5) (one valley, 0.26 eV higher). Here k is in the reciprocal axes of the conventional cell. Valleys with a barrier of under 15 meV between them count as one. Where two bands cross, the interpolation can make the crossing look like a valley.", "The sums count the calculated bands' states within 1.2 eV of the band edges, with BoltzTraP2's limit on the Fermi function's argument (fd._FD_XMAX) set to 60. For the second set, our script finds the mean squared velocity at each energy in bins of 0.005 meV, on up to eight randomly shifted k-meshes.", "BoltzTraP2 interpolated the bands from 564 k-points that symmetry leaves distinct, and misses further points near the edges by about 1 meV. The crystal's lattice planes lie up to 10.9 Å apart, so each k-point near a band edge was put on a line of 12 across the zone, at right angles to those planes. As a check, the sums were repeated with lines of half as many, and with a Fourier series that is smoother from one line to the next, each time with other random shifts. That changes the given tables of Seebeck coefficients and conductivities by 1% or less, with a coefficient's size taken as at least 86 μV/K and at most 500.", "The highest power factor is sought among the dopings of 10¹⁷ to 10²¹ per cm³ that give the coefficient the carriers' own sign, and leave the Fermi level within 0.5 eV of the gap. At 600 and 900 K it is still rising at one of those limits. At 600 K its coefficient is under 100 μV/K in size, so the carriers' own conduction of heat would leave a poor thermoelectric.", "The remaining notes are on the crystal's structure and ground state.", "At its size, the gap in r²SCAN+rVV10 is typically 20 to 40% too narrow, by our tests, and can be under half the real one."]}, "run_times": {"this_property": ["r²SCAN single point, 2 runs (6 atoms): 5 s (100 k-points) and 6 s (432 k-points) on 4 vCPUs (AMD EPYC).", "r²SCAN single point with band energies, 4 runs (6 atoms, 169 k-points): from 6 s (bands at 11 k-points) to 10 s (bands at 88 k-points) on 4 vCPUs (AMD EPYC), summing to 30 s.", "r²SCAN+SOC single point with band energies, 3 runs (6 atoms, 169 k-points): from 11 s (bands at 125 k-points) to 13 s (bands at 144 k-points) on 16 vCPUs (Intel Xeon), summing to 36 s.", "r²SCAN+SOC single point with band energies, 2 runs (6 atoms, 169 k-points, bands at 146 k-points): 55 to 74 s each on 4 vCPUs (Intel Xeon).", "BoltzTraP2, band interpolation and Boltzmann transport, 3 runs (6 atoms, 6 bands): from 15 s to 15 s (both of those: 564 irreducible k-points) on 4 vCPUs (Intel Xeon), summing to 45 s.", "BoltzTraP2, band interpolation and search for valleys (6 atoms, 6 bands, 278 irreducible k-points): 5 s on 4 vCPUs (AMD EPYC).", "Together these used 24 vCPU-minutes."]}}